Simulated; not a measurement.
{"formula": "SrBSe3", "space_group": "P2_1/c", "property": "orbital make-up of the electronic states", "method": {"name": "r²SCAN+rVV10, with Löwdin's projections of the states", "program": "our DFT code", "known_error": "In our tests on 61 crystals, our DFT code and VASP agreed within 0.05 eV on a centre and 1 point on a share nine times in ten, but another choice of orbitals often changes a share by 10 to 60% of itself, and typically moves a centre by 0.1 eV, or by 0.3 for an early metal's d and 0.7 for a metal's p."}, "notes": ["Our DFT code projects the states on free atoms' orbitals, made orthogonal by Löwdin's method, and our own script averages over energy, so counts and shares are approximate.", "A shell's centre is the mean energy of the middle 80% of its filled states, over all its element's atoms, and its marks are the means around their 10% and 90% points. Its count includes its share of the bonds, so a formally empty shell has one too.", "Energies are from the valence-band top, and states are counted down to −17 eV. A shell may have gaps between its marks, so its centre is a mean and needn't be a level. Weight in a distant band can pull a mark far out, and the centre too.", "The shares of the highest filled and the lowest empty state are means over any states that are degenerate with them. Those within 0.3 eV can differ, since a flatter band nearby can outweigh that state.", "The rest of the states lies in shells that aren't named, such as most elements' outer s, or in no orbital, as between the atoms. Most metals' empty p shells aren't projected on, so their neighbours' counts and shares take in part of that weight.", "The empty d shell of Sr is projected on for the shares, and not for the counts.", "The d shell of Sr is wide enough to take in part of the neighbours' states, so its weight in the filled states can be too high.", "These states are calculated without spin–orbit coupling, which would split Se 4p.", "The remaining notes are on the crystal's structure and ground state.", "The gap in r²SCAN+rVV10 is typically 20 to 30% too narrow, by our tests."], "values": {"filled_shells": {"B 2p": {"electrons_per_atom": 2.3, "centre_eV": null, "lower_mark_eV": null, "upper_mark_eV": -1.8}, "Se 4p": {"electrons_per_atom": 4.5, "centre_eV": -2.28, "lower_mark_eV": -5.4, "upper_mark_eV": -0.4}}, "shares_within_0.3_eV_of_the_valence_band_top_percent": {"Se 4p": 89, "Sr 4d": 6, "B 2p": 2, "the rest": 3}, "shares_within_0.3_eV_of_the_conduction_band_bottom_percent": {"Se 4p": 58, "B 2p": 28, "Sr 4d": 6, "the rest": 8}, "shares_of_the_highest_filled_state_percent": {"Se 4p": 91, "Sr 4d": 5, "B 2p": 1, "the rest": 2}, "shares_of_the_lowest_empty_state_percent": {"Se 4p": 58, "B 2p": 28, "Sr 4d": 6, "the rest": 8}}, "structure": {"cell": {"a": 7.917, "b": 7.022, "c": 11.69, "beta": 129.23}, "sites": [["Sr", "4e", 0.2258, 0.2137, 0.1373], ["B", "4e", 0.3125, 0.7265, 0.4998], ["Se", "4e", 0.1405, 0.5207, 0.3669], ["Se", "4e", 0.2595, 0.6726, 0.1298], ["Se", "4e", 0.4307, 0.1631, 0.4762]], "relaxed_in": "r²SCAN+rVV10", "starting_structure": "a calculated one from the Alexandria database"}, "ground_state": {"method": "r²SCAN+rVV10", "program": "our DFT code", "energy_above_hull_meV_per_atom": 80, "magnetic_order": "none"}, "notes_on_the_results": {"notes": ["Part of B 2p lies far down, among the s bands, which pull its lower mark down to −12.6 eV, and can pull its centre too, which comes out at −5.44 eV, so neither is given as a value."]}, "run_times": {"this_property": ["Our DFT code, r²SCAN+rVV10 single point with density of states, 2 runs (20 atoms, 48 k-points, 336-point k-mesh for the density of states): 47 to 69 s each on 16 vCPUs (AMD EPYC).", "Of these, the runs added for the analysis of the shells (methods run: r²SCAN+rVV10) used 13 vCPU-minutes.", "Of these, the runs added for the analysis of the band edges (methods run: r²SCAN+rVV10) used 18 vCPU-minutes.", "A calculation may also rest on runs that weren't added for it."]}}